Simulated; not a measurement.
{"formula": "C11H14N4O5", "space_group": "P-1", "property": "effective masses", "method": {"name": "r²SCAN+rVV10 without spin–orbit coupling or phonons, as the bare bands' conductivity masses, averaged over each edge's carriers at 300 K", "program": "The DFT code and BoltzTraP2 26.3.1"}, "notes": ["A carrier's mass is the harmonic mean over directions.", "The distance to the next band is the least at one k-point, among the states within 0.1 eV of the edge.", "A density-of-states mass gives the effective density of states at 300 K, and can lie under the conductivity mass where a band isn't parabolic.", "Coordinates of k are in the reciprocal axes of the conventional cell.", "The remaining notes are on the crystal's structure and ground state.", "In a crystal of molecules, the gap in r²SCAN+rVV10 was typically 35 to 45% narrower than by G₀W₀ in our tests."], "caution": "The crystal's structure or ground state is in some doubt; see the notes after the results.", "structure": {"cell": {"a": 8.016, "b": 8.234, "c": 10.452, "alpha": 103.13, "beta": 88.82, "gamma": 120.71}, "sites": [["C", "2i", 0.0669, 0.3392, 0.4007], ["C", "2i", 0.0682, 0.8286, 0.43], ["C", "2i", 0.1091, 0.7082, 0.6541], ["C", "2i", 0.1357, 0.6737, 0.7844], ["C", "2i", 0.1829, 0.0066, 0.8815], ["C", "2i", 0.1969, 0.8539, 0.8951], ["C", "2i", 0.2234, 0.3301, 0.9581], ["C", "2i", 0.2842, 0.3325, 0.5562], ["C", "2i", 0.2764, 0.8662, 0.0216], ["C", "2i", 0.2787, 0.8191, 0.5921], ["C", "2i", 0.3209, 0.1918, 0.1032], ["H", "2i", 0.001, 0.549, 0.8025], ["H", "2i", 0.1156, 0.2729, 0.873], ["H", "2i", 0.2003, 0.4211, 0.3581], ["H", "2i", 0.125, 0.0092, 0.7897], ["H", "2i", 0.1793, 0.3928, 0.0449], ["H", "2i", 0.2694, 0.2486, 0.6266], ["H", "2i", 0.2484, 0.636, 0.7851], ["H", "2i", 0.3744, 0.4876, 0.6047], ["H", "2i", 0.363, 0.9561, 0.4387], ["H", "2i", 0.3632, 0.4437, 0.9375], ["H", "2i", 0.3509, 0.2931, 0.4724], ["H", "2i", 0.3963, 0.0556, 0.208], ["H", "2i", 0.4027, 0.7431, 0.1983], ["H", "2i", 0.4344, 0.5903, 0.2343], ["O", "2i", 0.055, 0.8898, 0.3364], ["O", "2i", 0.2976, 0.7378, 0.0465], ["O", "2i", 0.3791, 0.3393, 0.1942], ["O", "2i", 0.4568, 0.7203, 0.2703], ["O", "2i", 0.4482, 0.8694, 0.6306], ["N", "2i", 0.0904, 0.2851, 0.5095], ["N", "2i", 0.239, 0.1697, 0.9814], ["N", "2i", 0.2443, 0.8692, 0.4832], ["N", "2i", 0.3325, 0.0368, 0.1175]], "relaxed_in": "r²SCAN+rVV10", "starting_structure": "a measured one from the Crystallography Open Database"}, "values": {"electron_mass_mₑ": 8.1, "electron_masses_by_direction_mₑ": {"at 12° from [110]": 4.3, "at 11° from [1−10]": 13, "at 15° from the normal to the ab plane": 16}, "electron_density_of_states_mass_mₑ": 7.0, "effective_density_of_conduction_states_at_300_K_per_cm3": 4.6e+20, "conduction_bottom_at": "zone-boundary point k = (0.5, −0.5, 0)", "distance_to_the_next_conduction_band_eV": 0.02, "hole_mass_mₑ": 7.7, "hole_masses_by_direction_mₑ": {"at 3° from b": 3.8, "at 5° from the normal to the ab plane": 12, "at 11° from the normal to the bc plane": 24}, "hole_density_of_states_mass_mₑ": 7.9, "effective_density_of_valence_states_at_300_K_per_cm3": 5.6e+20, "valence_top_at": "near k = (−0.29, 0.07, 0.5)", "distance_to_the_next_valence_band_eV": 0.03}, "ground_state": {"method": "r²SCAN+rVV10", "program": "dft", "energy_above_hull_meV_per_atom": 147, "magnetic_order": "none"}, "notes_on_the_results": {"notes": ["The remaining notes are on the crystal's structure and ground state.", "The crystal's relaxation moved far from the starting structure.", "Its volume ends 8% smaller than in the measured structure from which it began. The calculation leaves out thermal and zero-point expansion."], "on_the_method": {"known_error": "We have no test on crystals of molecules or on bands as narrow as its electrons' and holes', whose masses depend strongly on the functional, and whose real carriers often hop as small polarons."}}, "run_times": {"this_property": ["r²SCAN+rVV10 single point with band energies, 5 runs (68 atoms, 18 k-points): from 10 s (bands at 1 k-point) to 71 s (bands at 320 k-points) on 16 vCPUs, summing to 3.3 min.", "BoltzTraP2, band interpolation and Boltzmann transport (68 atoms, 8 bands, 309 irreducible k-points): 3 s on 4 vCPUs (Intel Xeon).", "Together these used 53 vCPU-minutes."]}}